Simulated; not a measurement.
{"formula": "Ce4PuS10", "space_group": "I4/m", "property": "altermagnetism and spin splitting", "method": {"name": "r²SCAN", "program": "dft", "known_error": "Its classing of a given order agreed with a second analysis for all 137 antiferromagnets in our tests, so it is as sure as the calculated order and structure."}, "notes": ["These values belong to the calculated collinear order, which may well not be the real one, and another order would have others.", "The values leave out spin–orbit coupling.", "The remaining notes are on the crystal's structure and ground state.", "r²SCAN leaves the 4f electron of trivalent Ce at the Fermi level, which can make an insulator a metal. A partly filled 4f shell has several states in r²SCAN, and a calculation can end in one that is up to 0.1 eV per atom above the lowest.", "A partly filled 5f shell has several states in r²SCAN, and a calculation can end in one that is up to 0.1 eV per atom above the lowest, with another gap and another ranking of the magnetic orders.", "The moments on plutonium are the spins alone, without the orbital moment, which opposes the spin and is usually as large or larger. The real moments on plutonium, and their order, may be quite different, or they may vanish. With five 5f electrons plutonium's real moment is about 1 μB at most, and with six it is zero, so a larger spin here doesn't mean a larger real moment.", "r²SCAN puts the filled 5f levels of plutonium too high and the empty ones too low, so the real gap may be much wider than r²SCAN's.", "r²SCAN can choose the wrong magnetic order, or give one to a crystal that really has none."], "caution": "The crystal's structure or ground state is in some doubt; see the notes after the results.", "values": {"is_altermagnet": false, "largest_spin_moment_within_a_sphere_μB": 4.1}, "structure": {"cell": {"a": 10.319, "c": 6.577}, "sites": [["Ce", "8h", 0.2003, 0.3996, 0], ["Pu", "2a", 0, 0, 0], ["S", "4d", 0, 0.5, 0.25], ["S", "16i", 0.0993, 0.1977, 0.2487]], "relaxed_in": "r²SCAN", "starting_structure": "a calculated one from the Alexandria database"}, "ground_state": {"method": "r²SCAN", "program": "dft", "energy_above_hull_meV_per_atom": 43, "magnetic_order": "antiferromagnetic", "kind_of_order_is_decided_in_this_method": false}, "notes_on_the_results": {"notes": ["In the calculated order, spins are opposed in all of the Pu–Pu pairs at 6.58 Å and in half at 8.00 Å. The real crystal's pattern can be another.", "It isn't an altermagnet, since a translation takes one spin's atoms to the other's, which makes the two spins' bands the same at every k-point. None of the orders that were searched is one.", "The remaining notes are on the crystal's structure and ground state.", "The magnetic order is undecided, since the orders that were compared may have ended in different structures or states.", "Its Ce comes out tetravalent, with no moment, which is doubtful in a compound without N, O, F or Cl: in our tests Ce was trivalent in all 30 such compounds that had a gap and a measured structure, though most of their formulas ask for that. So the real crystal, if it exists, may have moments on Ce, and then a narrower gap or none, whatever the method's usual error."]}}